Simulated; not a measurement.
{"formula": "GaI2", "space_group": "C2/m", "property": "relaxed structure and formation energy", "method": {"name": "r²SCAN+rVV10", "program": "our DFT code", "known_error": "On crystals of molecules or chains in our tests, it missed measured formation enthalpies by 0.07 eV per atom and volumes by 3% on average. Its competing phases and elements may have used any of our builds. Put on one zero, their energies agreed within 0.13 meV per atom in nine of ten, but about one magnetic run in fifty ended in another state."}, "notes": ["A learned potential took the relaxation's first steps, and DFT finished it. No distortion of lower symmetry was looked for, except any that an order of spins or orbitals brings, so the crystal may be unstable against one.", "The values with spin–orbit coupling rest on a further run, with no atom moved. All the others leave it out. In our tests on six compounds, our DFT code and VASP differed by 0.01 eV per atom on average in the coupling's effect on the formation energy.", "The hull is built from a list of measured and predicted phases of these elements, in the same method. Most of those were relaxed by a learned potential and then loosely by DFT, which in a few left the potential's cell as it was.", "A label such as I1 counts that element's sites, in the structure's order.", "The gap of a halide in r²SCAN+rVV10 is typically 25 to 35% too narrow, by our tests."], "values": {"formation_energy_eV_per_atom": -0.499, "energy_above_hull_meV_per_atom": 0, "cohesive_energy_eV_per_atom": 2.48, "band_gap_eV": 1.83, "gap_is_direct": false, "least_direct_gap_eV": 1.98, "density_g_per_cm3": 4.4, "volume_Å3_per_atom": 40.71, "magnetic_order": "none", "formation_energy_with_spin_orbit_eV_per_atom": -0.486, "band_gap_with_spin_orbit_eV": 1.75, "least_direct_gap_with_spin_orbit_eV": 1.87, "dimensions_of_bonding": 1, "is_polar": false, "nearest_neighbours_Å": {"Ga–Ga": 2.42, "Ga–I": 2.52}, "neighbours": {"Ga": "1 Ga at 2.42 Å and 3 I (1 at 2.52 and 2 at 2.69 Å) [GaI₃, with angles of 94 and 110°]", "I1": "2 Ga at 2.69 Å (86° apart)", "I2": "1 Ga at 2.52 Å"}, "lowest_mixture_of_other_formulas": [{"formula": "Ga2I3", "space_group": "P2_1/c", "share_of_atoms": 0.556, "formation_energy_eV_per_atom": -0.439, "structure_is_from": "the Materials Project"}, {"formula": "GaI3", "space_group": "P2_1/c", "share_of_atoms": 0.444, "formation_energy_eV_per_atom": -0.543, "structure_is_from": "the Materials Project"}], "energy_above_that_mixture_meV_per_atom": -13}, "measured": ["Measured on GaI2 (R3c): volume 39.97 Å³/atom (diffraction)."], "structure": {"cell": {"a": 10.483, "b": 8.873, "c": 5.319, "beta": 99.11}, "sites": [["Ga", "4i", 0.069, 0, 0.3379], ["I", "4g", 0, 0.2221, 0], ["I", "4i", 0.311, 0, 0.4689]], "relaxed_in": "r²SCAN+rVV10", "before_relaxation": {"source": "a guess, made by putting other elements into another crystal's structure, and relaxing or resizing it with learned potentials", "space_group": "C2/m", "cell": {"a": 10.676, "b": 9.669, "c": 5.226, "beta": 99.59}, "sites": [["Ga", "4i", 0.07, 0, 0.3417], ["I", "4g", 0, 0.207, 0], ["I", "4i", 0.3078, 0, 0.4794]]}}, "notes_on_the_results": {"notes": ["Through its 3 I, Ga shares an edge with 1 Ga.", "The strongest bonds, judged by their lengths, form chains, and the shortest contact between those is I–I at 3.92 Å.", "The formation energy is relative to α-Ga and solid I₂.", "Another structure of this formula, a measured one (COD 1537330) in space group R3c, lies 14 meV per atom above the crystal.", "No moments survive from a start with parallel spins.", "The band gap is indirect, from a point near k = (0.39, 0.39, −0.47) to a point near k = (0.5, 0.03, −0.21). The least direct gap lies at a point near k = (0.5, 0.03, −0.25). Here k is in the reciprocal axes of the conventional cell."]}, "run_times": {"relaxation_and_ground_state": ["The learned potential PET-MAD, first guess at the structure, which DFT may not use (6 atoms): 23 s on 4 vCPUs (Intel Xeon).", "Our DFT code, r²SCAN+rVV10 single point, 2 runs (6 atoms): 10 s (30 k-points) and 22 s (40 k-points, spin-polarised) on 4 vCPUs (Intel Xeon).", "Our DFT code, r²SCAN+rVV10 relaxation (6 atoms, 40 k-points, 8 steps): 34 s on 4 vCPUs (Intel Xeon).", "Our DFT code, r²SCAN+rVV10 relaxation (6 atoms, 180 k-points, 2 steps): 11 s on 16 vCPUs (Intel Xeon).", "Our DFT code, r²SCAN+rVV10 single point with band energies, 3 runs (6 atoms, 48 k-points): from 17 s (bands at 30 k-points) to 28 s (bands at 84 k-points) on 4 vCPUs (Intel Xeon), summing to 66 s.", "Our DFT code, r²SCAN+rVV10+SOC single point with band energies (6 atoms, 30 k-points, bands at 14 k-points): 10 s on 16 vCPUs (Intel Xeon).", "Together these used 16 vCPU-minutes."]}}